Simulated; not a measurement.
{"formula": "K3Na3N2O8", "space_group": "Pbcn", "property": "orbital make-up of the electronic states", "method": {"name": "r²SCAN, with Löwdin's projections of the states", "program": "our DFT code", "known_error": "In our tests on 61 crystals, our DFT code and VASP agreed within 0.05 eV on a centre and 1 point on a share nine times in ten, but another choice of orbitals often changes a share by 10 to 60% of itself, and typically moves a centre by 0.1 eV, or by 0.3 for an early metal's d and 0.7 for a metal's p."}, "notes": ["Our DFT code projects the states on free atoms' orbitals, made orthogonal by Löwdin's method, and our own script averages over energy, so counts and shares are approximate.", "A shell's centre is the mean energy of the middle 80% of its filled states, over all its element's atoms, and its marks are the means around their 10% and 90% points. Its count includes its share of the bonds, so a formally empty shell has one too.", "What a shell has below the lowest energy that is counted, as in the 2s bands of N, O and F, is left out, so its count can be short.", "Energies are from the valence-band top, and states are counted down to −12 eV, or −17 for K 3p. A shell may have gaps between its marks, so its centre is a mean and needn't be a level. Weight in a distant band can pull a mark far out, and the centre too.", "The shares of the highest filled and the lowest empty state are means over any states that are degenerate with them. Those within 0.3 eV can differ, since a flatter band nearby can outweigh that state.", "The remaining notes are on the crystal's structure and ground state.", "The gap in r²SCAN is typically 20 to 30% too narrow, by our tests."], "caution": "Some of these results are doubtful; see the notes after them.", "values": {"filled_shells": {"K 3p": {"electrons_per_atom": 6.0, "centre_eV": -12.53, "lower_mark_eV": -12.8, "upper_mark_eV": -12.2}, "N 2p": {"electrons_per_atom": 1.6, "centre_eV": -7.19, "lower_mark_eV": -7.3, "upper_mark_eV": -7.1}, "O 2p": {"electrons_per_atom": 4.8, "centre_eV": -2.19, "lower_mark_eV": -7.3, "upper_mark_eV": -0.2}}, "shares_within_0.3_eV_of_the_valence_band_top_percent": {"O 2p": 98, "the rest": 2}, "shares_within_0.3_eV_of_the_conduction_band_bottom_percent": {"O 2p": 4, "the rest": 96}, "shares_of_the_highest_filled_state_percent": {"O 2p": 99, "the rest": 1}, "shares_of_the_lowest_empty_state_percent": {"O 2p": 2, "the rest": 98}}, "structure": {"cell": {"a": 7.253, "b": 16.022, "c": 6.976}, "sites": [["K", "4c", 0, 0.0103, 0.25], ["K", "8d", 0.2081, 0.3674, 0.0865], ["Na", "4c", 0, 0.2077, 0.25], ["Na", "4c", 0, 0.5302, 0.25], ["Na", "4c", 0, 0.7424, 0.25], ["N", "8d", 0.2399, 0.3696, 0.5177], ["O", "8d", 0.0785, 0.1348, 0.9599], ["O", "8d", 0.1444, 0.3016, 0.4488], ["O", "8d", 0.1625, 0.4434, 0.4514], ["O", "8d", 0.2307, 0.3688, 0.7166]], "relaxed_in": "r²SCAN", "starting_structure": "a calculated one from the Materials Project"}, "ground_state": {"method": "r²SCAN", "program": "our DFT code", "energy_above_hull_meV_per_atom": 0, "magnetic_order": "none"}, "notes_on_the_results": {"notes": ["The highest energy at which K 3p holds most of the states is −12.23 eV, and the next band begins 1.30 eV above that.", "The rest of the states lies in shells that aren't named, such as most elements' outer s, or in no orbital, as between the atoms. At the conduction-band bottom it is so large that the named shells are a poor description. Most metals' empty p shells aren't projected on, so their neighbours' counts and shares take in part of that weight."]}, "run_times": {"this_property": ["Our DFT code, r²SCAN single point with density of states (64 atoms, 48 k-points, 256-point k-mesh for the density of states): 3.3 min on 16 vCPUs (AMD EPYC)."]}}